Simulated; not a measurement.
{"property": "binding energies and charge levels of a defect pair", "host": "rutile SnO₂", "formula": "SnO2", "space_group": "P4_2/mnm", "defect": "Al on a site of Sn next to Ga on a site of Sn", "symbol": "Al_Sn–Ga_Sn", "method": "The defects' values and the gaps are calculated by DFT, and not measured. The main ones are the hybrid HSE06's, with PBE0's and r²SCAN's beside them where those were obtained. The program is the DFT code, a plane-wave PAW code, at 420 eV, with one mean-value k-point in each supercell. In every functional the cell is held at r²SCAN's lattice, and the host's sites and the distances between them are r²SCAN's. At each charge r²SCAN relaxed many starts in the small cell (sites, bonds made or broken, spins and random moves), and the best of those in the main cell. HSE06 then relaxed the best few at the charges that might be stable, with further starts where a carrier might settle on one atom. PBE0, whose gap is wider, relaxed HSE06's lowest states again. Charged cells have Kumagai and Oba's correction (Phys. Rev. B 89, 195205), by our own code, with the static permittivity. Band edges are the perfect crystal's in the same functional, a hybrid's from a coarse mesh plus r²SCAN's change to a fine one, and they aren't shifted to the measured gap. As a check of the size, r²SCAN's lowest structures were relaxed again in the large cell. There is no spin–orbit coupling, dispersion term or vibrational energy. Each run's spin is collinear and fixed. Open shells with no net spin were tried only on dangling bonds in a covalent crystal, or where some moments had turned over by themselves. Holes on separate anions were mostly tried only with parallel spins, so their net spin is undecided.", "known_error": "Against 60 measured levels of pairs, most of them in Si and none a deep one in an oxide, this method's HSE06 missed by 0.09 eV on average and by at most 0.42, so close levels or spins may be in the wrong order, and 14 of the 60 came out metastable or at or beyond a band's edge. Against 18 measured binding energies HSE06 missed by 0.21 eV on average and by at most 0.74, nearly always binding too strongly. Other functionals' values weren't checked against measurements. Levels in wide-gap oxides and nitrides are probably less sure, since they move with the share of exact exchange. The large cell moved about 95% of r²SCAN's levels and bindings by 0.09 eV or less, though it tends to move a layered host's further. Searching 61 defects again, with three times the random moves, found a lower state in HSE06 for 5 of them, by 0.2 to 0.5 eV, and at 7 of 183 stable charges.", "definitions": "The two parts are nearest neighbours of their kinds of site, and an interstitial lies beside its partner or on an atom beside it. A binding energy is the separate parts' energy less the pair's, so it's positive where they attract. At a fixed charge the parts share it in the cheapest way that their counted states allow, which may leave a hole (h⁺) or an electron (e⁻) to the crystal. At a given Fermi level each has its own stable charge, and electrons come and go at that level. A neutral defect is the lowest of its neutral state and its charged ones with their carriers given to the crystal, at the band's edge or self-trapped. Each charge has the lowest sites, shape and spin that were found for it, so a level may join states on unlike sites. Levels are thermodynamic. Stable charges, structures and unlabelled values are HSE06's. A level at or just beyond an edge is of a localised state, and may lie inside the real gap, above all where HSE06's is too narrow. Another functional's values are for the same charges, from its own valence band, and may lie outside its own gap. They're left out where no such state was obtained in it, or its lowest isn't counted. A state isn't counted if a carrier has over 30% of its weight spread on the far half of the atoms, so shallow, hydrogen-like levels are missing, and such a donor or acceptor shows as charged across the gap. Nor is one in which the host breaks down at an extreme charge, by joining its anions with more holes than the parts bring or by further atoms leaving their sites, though most that have a milder charge's shape do count, as do most pairs with v_O at +2. Such states weren't searched in full. A state's energy is its cell's less the perfect cell's, with its electrons exchanged at the valence band's top and no reservoir for its atoms. Its nearest atoms are in Å from its middle. An atom's moment is the spin in its share of the cell, which can be a neighbour's dangling bond's. A small v is a vacancy.", "notes_with_values_in_HSE06_unless_they_name_another_method": ["Some of these results are doubtful; see the notes after them."], "band_gap_eV": {"HSE06": 2.84, "PBE0": 3.55, "r2SCAN": 1.77}, "binding_energies": {"at_fixed_charge": [{"reaction": "Al_Sn(0) + Ga_Sn(+1) → Al_Sn–Ga_Sn(+1)", "binding_eV": {"HSE06": 1.18}}, {"reaction": "Al_Sn(0) + Ga_Sn(-1) → Al_Sn–Ga_Sn(-1)", "binding_eV": {"HSE06": 0.37, "PBE0": 0.38, "r2SCAN": 0.11, "r2SCAN_in_the_large_cell": 0.13}}, {"reaction": "Al_Sn(-1) + Ga_Sn(-1) → Al_Sn–Ga_Sn(-2)", "binding_eV": {"HSE06": -0.4, "PBE0": -0.4, "r2SCAN": -0.41, "r2SCAN_in_the_large_cell": -0.4}}], "by_fermi_level_in_HSE06": [{"fermi_level": "the valence band's top", "reaction": "Al_Sn(+1) + Ga_Sn(+1) + e⁻ → Al_Sn–Ga_Sn(+1)", "doubt": "Undecided, since in HSE06 it would move by +0.5 eV with the rearranged states that aren't counted.", "binding_eV": {"HSE06": 0.9}}, {"fermi_level": "mid-gap", "reaction": "Al_Sn(-1) + Ga_Sn(-1) → Al_Sn–Ga_Sn(-1) + e⁻", "binding_eV": {"HSE06": -0.29}}, {"fermi_level": "the conduction band's bottom", "reaction": "Al_Sn(-1) + Ga_Sn(-1) → Al_Sn–Ga_Sn(-2)", "binding_eV": {"HSE06": -0.4}}], "between_neutral_defects_in_HSE06": {"binding_eV": {"HSE06": 0.47}, "with_their_carriers_in_the_crystal": []}, "further_apart_in_r2SCAN": {"charge": -2, "about": "Some pairings beyond nearest neighbours, on the nearest pair's kinds of site, each relaxed once at its spin, with no search. A negative energy means that it's bound more strongly.", "pairings": [{"sites_apart_Å": 4.76, "energy_above_the_nearest_pair_eV": {"r2SCAN": -0.17}}, {"sites_apart_Å": 4.76, "energy_above_the_nearest_pair_eV": {"r2SCAN": -0.14}}]}}, "stable_charges_in_HSE06": [1, -1, -2], "charge_transition_levels": [{"transition": "(+1/-1)", "above_valence_band_eV": {"HSE06": 0.92, "r2SCAN": -0.1}, "below_conduction_band_in_HSE06_eV": 1.92}, {"transition": "(-1/-2)", "above_valence_band_eV": {"HSE06": 1.52, "PBE0": 1.92, "r2SCAN": 0.72, "r2SCAN_in_the_large_cell": 0.73}, "below_conduction_band_in_HSE06_eV": 1.32}], "levels_of_metastable_charges_between": [{"transition": "(+1/0)", "above_valence_band_eV": {"HSE06": 1.06, "r2SCAN": -0.19}, "below_conduction_band_in_HSE06_eV": 1.78}, {"transition": "(0/-1)", "above_valence_band_eV": {"HSE06": 0.78, "PBE0": 1.16, "r2SCAN": -0.01, "r2SCAN_in_the_large_cell": -0.04}, "below_conduction_band_in_HSE06_eV": 2.06}], "parts_alone": {"Al_Sn": {"stable_charges_in_HSE06": [1, 0, -1], "charge_transition_levels": [{"transition": "(+1/0)", "above_valence_band_eV": {"HSE06": 0.28, "PBE0": 0.67, "r2SCAN": -0.17, "r2SCAN_in_the_large_cell": -0.14}, "below_conduction_band_in_HSE06_eV": 2.57}, {"transition": "(0/-1)", "above_valence_band_eV": {"HSE06": 0.75, "PBE0": 1.14, "r2SCAN": 0.2, "r2SCAN_in_the_large_cell": 0.2}, "below_conduction_band_in_HSE06_eV": 2.09}]}, "Ga_Sn": {"stable_charges_in_HSE06": [1, 0, -1], "charge_transition_levels": [{"transition": "(+1/0)", "above_valence_band_eV": {"HSE06": 0.36, "PBE0": 0.75}, "below_conduction_band_in_HSE06_eV": 2.48}, {"transition": "(0/-1)", "above_valence_band_eV": {"HSE06": 0.68, "PBE0": 1.08, "r2SCAN": 0.15, "r2SCAN_in_the_large_cell": 0.14}, "below_conduction_band_in_HSE06_eV": 2.16}]}}, "states": [{"method": "HSE06", "charge": 2, "stable_for_fermi_levels_eV": null, "net_spin_μB": 4, "structure": "One Al lies on a 6-fold site of Sn, with 6 O at 1.83 to 2.08 Å. One Ga lies on a 6-fold site of Sn, with 6 O at 1.88 to 2.39 Å. Those two atoms are 4.07 Å apart. Its largest moments, in μB, are 0.97 on O, 0.91 on O, 0.91 on O and 0.90 on O.", "energy_eV": {"HSE06": 7736.293}, "of_which_Kumagai_Oba_correction_eV": 0.083}, {"method": "HSE06", "charge": 1, "stable_for_fermi_levels_eV": [0.0, 0.92], "net_spin_μB": 1, "structure": "One O lies between the sites, with 1 O at 1.32 Å and 1 Al at 1.92 Å. One Al lies 0.51 Å from a 6-fold site of Sn, with 5 O at 1.75 to 2.09 Å. One Ga lies on a 6-fold site of Sn, with 5 O at 1.86 to 2.02 Å. A 3-fold site of O is empty, 1.55 Å from the O, 2.45 Å from the Al and 2.33 Å from the Ga. Its largest moments, in μB, are 0.55 on O, 0.30 on O and 0.11 on O.", "energy_eV": {"HSE06": 7735.423}, "of_which_Kumagai_Oba_correction_eV": -0.078, "nearest_atoms": ["O 0.09 -0.97 -0.02", "Al -1.69 -1.02 0.69", "Ga 1.33 1.53 -1.22", "O -0.09 -1.83 -1.01", "O -2.68 -2.46 0.55", "O -2.11 -0.03 2.09", "O 2.14 2.33 -2.70", "O -2.15 -0.16 -0.92", "O 2.01 2.20 0.49", "O -0.22 2.74 -1.03", "O 2.57 -0.02 -1.05", "O 0.27 0.50 -2.58", "O -0.39 -1.90 2.07", "Sn 1.33 1.52 2.26", "O 2.18 -2.50 0.55", "O 2.57 -0.07 2.13", "O -0.26 2.77 2.14"], "next_state_found": {"method": "HSE06", "higher_by_eV": {"HSE06": 0.91}, "net_spin_μB": 3, "structure": "One Al lies on a 6-fold site of Sn, with 6 O at 1.85 to 2.08 Å. One Ga lies on a 6-fold site of Sn, with 6 O at 1.88 to 2.30 Å. Those two atoms are 4.06 Å apart. Its largest moments, in μB, are 0.94 on O, 0.91 on O and 0.90 on O."}}, {"method": "HSE06", "charge": 0, "stable_for_fermi_levels_eV": null, "net_spin_μB": 0, "structure": "One O lies between the sites, with 1 O at 1.48 Å and 1 Al at 1.87 Å. One Al lies on a 6-fold site of Sn, with 6 O at 1.82 to 2.10 Å. One Ga lies on a 6-fold site of Sn, with 6 O at 1.94 to 2.38 Å. A 3-fold site of O is empty, 1.10 Å from the O, 2.29 Å from the Al and 2.19 Å from the Ga.", "energy_eV": {"HSE06": 7736.488}, "of_which_Kumagai_Oba_correction_eV": 0}, {"method": "HSE06", "charge": -1, "stable_for_fermi_levels_eV": [0.92, 1.52], "net_spin_μB": 1, "structure": "One Al lies on a 6-fold site of Sn, with 6 O at 1.87 to 2.10 Å. One Ga lies on a 6-fold site of Sn, with 6 O at 1.94 to 2.23 Å. Those two atoms are 3.98 Å apart. Its largest moments, in μB, are 0.92 on O.", "energy_eV": {"HSE06": 7737.268}, "of_which_Kumagai_Oba_correction_eV": 0.391, "nearest_atoms": ["Al -1.28 -1.27 0.84", "Ga 1.28 1.27 -0.84", "O -2.61 -2.59 0.84", "O -2.07 -0.29 -0.64", "O -0.30 -2.07 -0.64", "O 2.14 2.14 -2.35", "O -0.29 -2.05 2.32", "O -2.06 -0.27 2.32", "O 0.33 0.32 -2.30", "O 2.10 2.09 0.78", "O 2.63 -0.22 -0.75", "O -0.21 2.62 -0.74", "O 0.21 0.21 0.81"], "next_state_found": {"method": "HSE06", "higher_by_eV": {"HSE06": 0.05}, "net_spin_μB": 1, "structure": "One Al lies on a 6-fold site of Sn, with 6 O at 1.89 to 2.06 Å. One Ga lies on a 6-fold site of Sn, with 6 O at 1.92 to 2.23 Å. Those two atoms are 3.97 Å apart. Its largest moments, in μB, are 0.91 on O."}}, {"method": "HSE06", "charge": -2, "stable_for_fermi_levels_eV": [1.52, 2.84], "net_spin_μB": 0, "structure": "One Al lies on a 6-fold site of Sn, with 6 O at 1.93 to 2.04 Å. One Ga lies on a 6-fold site of Sn, with 6 O at 1.99 to 2.08 Å. Those two atoms are 3.58 Å apart.", "energy_eV": {"HSE06": 7738.793}, "of_which_Kumagai_Oba_correction_eV": 1.094, "nearest_atoms": ["Al -1.14 -1.14 0.78", "Ga 1.14 1.14 -0.78", "O 0.23 0.23 0.74", "O -2.09 -0.30 -0.71", "O -0.31 -2.09 -0.71", "O -0.29 -2.07 2.29", "O -2.07 -0.27 2.29", "O 0.29 0.28 -2.36", "O 2.09 2.07 0.74", "O -0.24 2.64 -0.81", "O 2.63 -0.26 -0.81", "O -2.59 -2.58 0.79", "O 2.10 2.09 -2.36"], "next_state_found": {"method": "HSE06", "higher_by_eV": {"HSE06": 0.11}, "net_spin_μB": 0, "structure": "One Al lies on a 6-fold site of Sn, with 6 O at 1.93 to 2.01 Å. One Ga lies on a 6-fold site of Sn, with 6 O at 2.00 to 2.08 Å. Those two atoms are 3.05 Å apart."}}], "search": {"charges_tried": [-4, -3, -2, -1, 0, 1, 2], "r2SCAN_relaxations_in_the_small_cell": 363, "r2SCAN_relaxations_in_the_main_cell": 41, "HSE06_relaxations": 37}, "host_crystal": {"lattice": "relaxed in r²SCAN", "primitive_cell_Å": ["0.0000 0.0000 3.2003", "4.7600 0.0000 0.0000", "0.0000 4.7600 0.0000"], "atoms_Å": ["Sn 0.0000 0.0000 0.0000", "Sn 2.3800 2.3800 1.6002", "O 1.4560 1.4560 0.0000", "O 3.3040 3.3040 0.0000", "O 0.9240 3.8361 1.6002", "O 3.8361 0.9240 1.6002"], "static_permittivity_in_r2SCAN_xx_yy_zz": [11.9, 11.9, 9.6], "supercells": {"small": {"atoms": 72, "nearest_image_Å": 9.6}, "main": {"atoms": 120, "nearest_image_Å": 12.4, "matrix": [[-2, 2, -1], [2, -1, -2], [-2, -2, 1]], "k_point": [0.188, -0.23, 0.25]}, "large": {"atoms": 288, "nearest_image_Å": 16.5}}}, "notes_on_the_results": {"notes_with_values_in_HSE06_unless_they_name_another_method": ["Al_Sn–Ga_Sn(+1) has more of the host's atoms off their sites than at -2, so its further carriers may be held by the rearranged host as much as by the defect.", "Al_Sn–Ga_Sn(+1) wasn't searched in full, and its shape wasn't carried to further charges.", "Al_Sn–Ga_Sn(0) has more of the host's atoms off their sites than at -2, so its further carriers may be held by the rearranged host as much as by the defect.", "Al_Sn–Ga_Sn(+2) has a state in which atoms of the host have joined or left their sites to take the further holes, which isn't counted. It would lie under the less positive charges for a Fermi level below 0.47 eV."]}, "run_times": ["search of many r²SCAN relaxations, four at a time, in the small cell, 9 runs (72 atoms): 340 to 1,445 s each on 16 vCPUs (AMD EPYC).", "r²SCAN relaxation, in the main cell, 44 runs: 31 to 229 s each on 8 vCPUs (AMD EPYC, Intel Xeon).", "HSE06 band edges, in the primitive cell (6 atoms): 9 s on 32 vCPUs (AMD EPYC).", "r²SCAN band edges, in the primitive cell, 2 runs (6 atoms): 8 s each on 32 vCPUs (AMD EPYC).", "HSE06 relaxation, in the main cell, 38 runs: 6 to 26 s each on one H100.", "r²SCAN relaxation, in the large cell, 6 runs: 4 to 10 s each on one H100.", "PBE0 relaxation, in the main cell, 6 runs: 5 to 9 s each on one H100.", "PBE0 band edges, in the primitive cell (6 atoms): 8 s on 32 vCPUs (AMD EPYC)."]}